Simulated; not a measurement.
{"formula": "Ca4GeP4", "space_group": "P4_2/nmc", "property": "point defect", "of": {"defect": "Sb on Ge's site"}, "method": {"name": "DD-RSH-CAM supercell at one k-point, with the atoms held where r²SCAN left them after a search in PBEsol, and corrected for its size", "program": "VASP 6.6.1, with our DFT code for the band gap and the permittivities, and pydefect 0.10.1 for the correction", "known_error": "Seventeen donors' levels were 0.19 eV from measured ones on average, but the six deeper than 0.1 eV were 0.4 off and the worst 1.7."}, "notes": ["Only the nearest neighbours are listed, so longer bonds may be left out."], "caution": "Some of these results are doubtful; see the notes after them.", "values": {"host_band_gap_eV": 0.96, "stable_charges": [1, 0], "further_charges_may_be_stable": true, "transition_levels": [{"charges": "+1/0", "above_valence_band_eV": null, "below_conduction_band_eV": null}]}, "structure": {"origin_choice": 2, "cell": {"a": 8.295, "c": 6.191}, "sites": [["Ca", "8g", 0.25, 0.0184, 0.5696], ["Ge", "2a", 0.75, 0.25, 0.75], ["P", "8g", 0.25, 0.517, 0.0369]], "relaxed_in": "r²SCAN", "starting_structure": "a calculated one from the Alexandria database"}, "ground_state": {"method": "r²SCAN", "program": "our DFT code", "energy_above_hull_meV_per_atom": 26, "magnetic_order": "none"}, "notes_on_the_results": {"notes": ["Those differ slightly, which adds to the error of any difference between the runs, and can by itself fail a check.", "Charges from +1 to −1 were calculated, in a supercell of 54 atoms whose images lie 10.4 Å apart. There, at one mean-value k-point, away from Γ, VASP relaxed ten defect structures with PBEsol, and then, with r²SCAN, the best at each charge that the defect held. A relaxation stops, often at its first step in the second functional, once it is predicted to gain under 4 meV more in the first or 8 meV in the second, and that gain is counted. One that runs out of steps may have up to 50 meV left. The size correction (after Kumagai and Oba) uses a static permittivity of 15.6 to 17.4 by axis, from our DFT code's perturbation theory with r²SCAN. That functional gives this crystal a direct gap of only 0.42 eV, so the permittivity is a rough one, from a coarse k-mesh that avoids the points of high symmetry.", "VASP then ran DD-RSH-CAM on three of the defect's structures and on the perfect cell, with the atoms held. Those are the states that were stable in r²SCAN or might become so, and the hybrid hasn't tested any other charge. The valence-band top is the perfect cell's highest level, moved by r²SCAN's step from its k-point to the true top, and the gap of 1.0 eV is DD-RSH-CAM's by our DFT code. DD-RSH-CAM's share of exact exchange falls from 100% at short range to 12% at long range, which is the inverse of the crystal's electronic permittivity, and is half way between at 0.4 Å.", "As the Fermi level rises through the gap, the defect's charge goes from +1 to 0. (+1/0) isn't settled: at a charge of 0, not every starting structure settled in the search for a distortion that traps its electron. It isn't known whether the defect can turn negative.", "Counting from the valence-band top, the study from r²SCAN's energies, in HSE06's gap of 0.8 eV, has (+1/0) not settled.", "At a charge of +1, it has 4 P at 2.45 Å, where Ge had 4 P at 2.34 Å.", "At a charge of −1 the extra electrons spread widely from each of the search's usual starting structures that settled in PBEsol, whose conduction band lies too low. So four distorted starting structures were relaxed again at a k-point where that band lies 0.66 eV higher. The lowest structure that kept those electrons localised wasn't the best at that charge back at the usual k-point. A DX centre isn't ruled out.", "These further numbers aren't settled. By DD-RSH-CAM's own states, at +1, 0 and −1, (+1/0) lies 0.04 eV inside the conduction band. The energy of so spread an electron depends on the cell. At its one k-point, the perfect crystal's lowest empty level lies 0.44 eV above the conduction-band bottom, and the electron gains up to 0.20 eV by exchange with itself.", "The remaining notes are on the crystal's structure and ground state.", "The crystal lies 26 meV per atom above another structure of this formula, one built by analogy with a form of Ca₄SiP₄, in space group P-43n.", "In r²SCAN, a gap as narrow as this crystal's is often half the real one, or less."]}, "run_times": {"this_property": ["Our DFT code, r²SCAN DFPT permittivity and Born charges with their ground state (18 atoms, 96 k-points, further k-points of its own for the field's response): 68 s on 16 vCPUs (AMD EPYC).", "Our DFT code, RPA@r²SCAN dielectric matrix at one q-point with its ground state (18 atoms, 2 k-points, 1,777 empty bands, 150 eV screening cutoff): 45 s on 16 vCPUs (AMD EPYC).", "Our DFT code, DD-RSH-CAM single point (18 atoms, 54 k-points): 2.4 min on 16 vCPUs (AMD EPYC).", "Our DFT code, DD-RSH-CAM's screened stand-in single point with band energies (18 atoms, 54 k-points, bands at 2 k-points): 4.1 min on 16 vCPUs (Intel Xeon).", "Our DFT code, r²SCAN single point (18 atoms, 24 k-points): 12 s on 4 vCPUs (AMD EPYC).", "Our DFT code, HSE06 single point with band energies (18 atoms, 54 k-points, bands at 2 k-points): 2.9 min on 16 vCPUs (AMD EPYC).", "Our DFT code, r²SCAN single point with band energies (18 atoms, 54 k-points, bands at 4 k-points): 13 s on 4 vCPUs (AMD EPYC).", "Our DFT code, r²SCAN DFPT permittivity and Born charges with their ground state (18 atoms, 36 k-points): 2.4 min on 16 vCPUs (AMD EPYC).", "Our DFT code, r²SCAN DFPT Γ-point phonons with their ground state (18 atoms, 36 k-points): 11 min on 16 vCPUs (AMD EPYC).", "pydefect, finite-size charge corrections, 13 runs: 2 s each on 4 vCPUs, summing to 26 s.", "Its runs, timed or not, include those on the perfect crystal, and the semilocal search for the defect's structures."]}}